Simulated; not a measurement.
{"formula": "CeO2", "space_group": "Fm-3m", "property": "point defect", "of": {"defect": "interstitial W"}, "method": {"name": "HSE06 supercell at one k-point, with the atoms relaxed from where r²SCAN left them after a search in PBEsol, and corrected for its size, with r²SCAN's changes of energy in a larger supercell of 117 atoms", "program": "VASP 6.6.1, with our DFT code for the band gap and the permittivities, and pydefect 0.10.1 for the correction", "known_error": "Twelve levels of V to Ni in five semiconductors, none an oxide or halide, lay 0.2 eV too near the valence band on average and up to 0.75; those tests had no larger supercell, no relaxation in the hybrid and no 4d or 5d guest. This method failed a later check on impurities of many sorts, though it would have passed without the cases in Ge. It missed 11 of 52 measured levels, and we allowed at most a fifth. With each missed one put at a band edge, it was off by 17% of the gap on average, and a guess of mid-gap by 24%. That leaves out 54 more, which it hadn't settled or hadn't been run for. Of the 33 in hosts other than Ge it missed 2, and was off by 9%, against that guess's 24%."}, "notes": ["Charges from +6 to +2 were calculated, in a supercell of 60 atoms whose images lie 10.2 Å apart. There, at one mean-value k-point, away from Γ, VASP relaxed eleven defect structures with PBEsol, and then, with r²SCAN, the best at each charge that the defect held. A relaxation stops, often at its first step in the second functional, once it is predicted to gain under 4 meV more in the first or 8 meV in the second, and that gain is counted. One that runs out of steps may have up to 50 meV left. The size correction (after Kumagai and Oba) uses a static permittivity of 29.", "Each charge's spin was chosen at a k-point that splits degenerate levels, and in PBEsol unless another came close there, so a higher one may be the true one. Only its likeliest places were calculated, so a lower one may have been missed. Only the nearest neighbours are listed, so longer bonds may be left out.", "Spin–orbit coupling is left out, though it is strong in the 5d shell of W, so any level or spin that involves that shell is less sure.", "The remaining notes are on the crystal's structure and ground state.", "The gap in r²SCAN is typically 20 to 30% too narrow, by our tests."], "caution": "Some of these results are doubtful; see the notes after them.", "values": {"host_band_gap_eV": 3.51, "stable_charges": null, "transition_levels": [{"charges": "+6/+5", "above_valence_band_eV": 1.58, "below_conduction_band_eV": 1.93}, {"charges": "+5/+4", "above_valence_band_eV": 1.72, "below_conduction_band_eV": 1.79}, {"charges": "+4/+3", "above_valence_band_eV": 2.13, "below_conduction_band_eV": 1.38}, {"charges": "+3/+2", "above_valence_band_eV": 2.18, "below_conduction_band_eV": 1.33}, {"charges": "+2/+1", "above_valence_band_eV": null, "below_conduction_band_eV": null}, {"charges": "+1/0", "above_valence_band_eV": null, "below_conduction_band_eV": null}], "capture_of_a_carrier": {"charge_before": 5, "captures": "electron", "zero_phonon_line_eV": 1.79, "relaxation_energy_eV": 0.66, "mean_phonon_energy_meV": 56, "huang_rhys_factor": null, "classical_barrier_to_nonradiative_capture_eV": 0.49, "emission_peak_if_radiative_eV": 1.14, "emission_width_at_300_K_eV": 0.51}}, "structure": {"cell": {"a": 5.438}, "sites": [["Ce", "4a", 0, 0, 0], ["O", "8c", 0.25, 0.25, 0.25]], "relaxed_in": "r²SCAN", "starting_structure": "a measured one from the Crystallography Open Database"}, "ground_state": {"method": "r²SCAN", "program": "our DFT code", "energy_above_hull_meV_per_atom": 0, "magnetic_order": "none"}, "notes_on_the_results": {"notes": ["VASP then relaxed the perfect cell and five of the defect's structures in HSE06, on the same lattice. The perfect cell's atoms hardly moved. The valence-band top is the perfect cell's highest level, moved by r²SCAN's step from its k-point to the true top, and the gap of 3.5 eV is HSE06's by our DFT code.", "With r²SCAN, VASP also relaxed the states that are stable or nearly so in a larger supercell, of 117 atoms whose images lie 12.8 Å apart, and corrected them likewise. That changed their energies by −0.07 eV at +6, −0.08 eV at +5, 0.00 eV at +4, +0.01 eV at +3 and −0.02 eV at +2. HSE06 wasn't run in that cell, and its energies at those charges are given the same changes.", "As the Fermi level rises through the gap, the defect's charge seems to go from +6 to +5, then +4, then +3, then +2, then +1, then 0. (+6/+5) lies 1.58 eV above the valence-band top and 1.93 eV below the conduction-band bottom. (+5/+4) lies 1.72 eV above the valence-band top and 1.79 eV below the conduction-band bottom. (+4/+3) lies 2.13 eV above the valence-band top and 1.38 eV below the conduction-band bottom. (+3/+2) lies 2.18 eV above the valence-band top and 1.33 eV below the conduction-band bottom. (+2/+1) isn't settled: at a charge of +1, its electron might trap itself in so polar a crystal, and no distortion that would trap it was calculated. (+1/0) isn't settled: at a charge of +1, its electron might trap itself in so polar a crystal, and no distortion that would trap it was calculated. It isn't known whether the defect can turn negative.", "Counting from the valence-band top, the study from r²SCAN's energies, in the same gap, has (+6/+4) at 1.44 eV; (+4/+3) at 1.90 eV; (+3/+2) at 1.92 eV; (+2/+1) not settled; (+1/0) not settled. Not all of that study's levels are settled.", "At a charge of +4, with two unpaired electrons and 73% of the atoms' spin on one W, it has 8 O at 2.12 to 2.16 Å. At a charge of +3, with one unpaired electron and 73% of the atoms' spin on one W, it has 8 O at 2.17 Å. At a charge of +5, with one unpaired electron and 59% of the atoms' spin on one W, it has 7 O at 1.90 to 2.18 Å. At a charge of +2, it has 8 O at 2.19 Å. At a charge of +6, it has 4 O at 1.83 to 1.86 Å.", "The defect's own relaxation in HSE06 gained 0.08 eV at +6, 0.06 eV at +5, 0.01 eV at +4, 0.02 eV at +3 and 0.03 eV at +2.", "At a charge of +5 the defect can capture an electron from the conduction-band bottom, which frees 1.79 eV. The atoms then move, by 7.2 amu^½ Å in mass-weighted distance, and give 0.66 eV to phonons, so the emission peaks at 1.14 eV. Of that relaxation, 0.25 eV is the correction for the cell's size, mostly for the ions' polarisation beyond it. The motion and its forces are only those within the cell. By the forces that set off that motion, the phonons' mean energy is 56 meV, and so the Huang–Rhys factor is 12. That makes the band 0.45 eV wide at half its height in the cold, and 0.51 eV at 300 K. The two states' parabolas cross 0.49 eV up, which is the classical barrier to capture without light. Any error in HSE06's gap passes into these energies. Stiff modes rule the phonons' mean energy, and far softer ones the atoms' motion, so that Huang–Rhys factor can't be trusted. This isn't the light of a transition within W's own d or f shells, which wasn't calculated. In our one test, HSE06 put the emission of C in GaN 0.6 eV too low.", "Where W has a partly filled d or f shell, its levels are less sure, since its starting structures and spins come from semilocal functionals, and a hybrid too can misplace such a shell. Much of the conduction-band bottom lies on Ce, whose 4f levels r²SCAN misplaces, so the defect's levels are less sure than usual. At a charge of +6 the correction for the cell's size is 3.2 eV. It takes the charge as a point, and hasn't been tested here at so high a charge, so what rests on that state is less sure than usual.", "The charges +5 and +3 are stable by 0.07 eV at most, which is within this method's error, so they may not all be stable. HSE06 often makes so wide a gap too narrow, by a few tenths of an eV or, in the widest, by over 2 eV, so levels may lie further from one edge or both than is given, and one just inside the true gap may be missed.", "This defect has no settled list of stable charges in HSE06 or DD-RSH-CAM, so the functionals aren't compared on those, or on whether it has donor or acceptor levels. Of the levels that can be compared, (+4/+3) differs most: r²SCAN, HSE06 and DD-RSH-CAM put it 54%, 61% and 52% of the way up their gaps, and differ by 9% of the gap. Levels that aren't settled in r²SCAN, HSE06 or DD-RSH-CAM are left out of this comparison, and the functionals may differ more on those. These results aren't independent: each hybrid starts from r²SCAN's structures and spins and tries no other charge, and r²SCAN takes HSE06's band edges.", "Across a series of dopants between the atoms in this crystal, r²SCAN, HSE06 and DD-RSH-CAM mostly agree on the trend of the levels that all three give as values. Among 6 dopants, 20 pairs of those levels have the same charges and lie at least 5% of the gap apart in some functional, and all three put 16 of these pairs in the same order. That leaves out any level that one of them doesn't settle, on which they may agree less."]}, "run_times": {"this_property": ["Our DFT code, r²SCAN single point (3 atoms, 6×6×6 k-mesh): 2 s on 4 vCPUs (AMD EPYC).", "Our DFT code, HSE06 single point with band energies (3 atoms, 6×6×6 k-mesh, bands at 4 k-points): 15 s on 16 vCPUs (AMD EPYC).", "Our DFT code, r²SCAN single point with band energies (3 atoms, 432 k-points, bands at 4 k-points): 3 s on 4 vCPUs (AMD EPYC).", "Our DFT code, r²SCAN DFPT Γ-point phonons, permittivity and Born charges with their ground state (3 atoms, 7×7×7 k-mesh, 8×8×8 k-mesh for the field's response in a reduced basis, 12×12×12 k-mesh for the sum of the electric susceptibility): 41 s on 4 vCPUs (AMD EPYC).", "pydefect, finite-size charge corrections, 28 runs: 1 to 3 s each on 4 vCPUs, summing to 57 s.", "Its runs, timed or not, include those on the perfect crystal, and the semilocal search for the defect's structures."]}}